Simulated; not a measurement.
{"formula": "Fe3RhAs4", "space_group": "Pm", "property": "plasma frequency and Fermi velocity", "method": {"name": "r²SCAN", "program": "The DFT code and BoltzTraP2 26.3.1", "known_error": "In our tests on 28 metals, its plasma frequencies missed the measured ones by 13% in the median and were mostly too high, most of all in the magnets Fe and FeSn, at 1.7 and 2.6 times the measured."}, "notes": ["BoltzTraP2 interpolated the bands from 641 irreducible k-points. The sums over the Fermi surface are at 300 K, without spin–orbit coupling. The plasma frequency is Drude's, unscreened. All electrons are taken to have one mean free path λ, which isn't calculated. Correlations that make electrons heavier are left out.", "These are the figures of the magnetic order that is given, and can change much with that order.", "The remaining notes are on the crystal's structure and ground state.", "r²SCAN puts the magnetic metals Cr, Fe and Co too low in energy beside many of their compounds, so one that has been made can seem unstable, most of all where that element is among its competing phases.", "r²SCAN can give a metal moments that are too large, or that the real one lacks, and can choose the wrong order."], "values": {"plasma_frequency_eV": 1.81, "rms_fermi_velocity_1e5_m_per_s": 2.22, "resistivity_times_mean_free_path_1e-16_ohm_m2": 36.8, "lowest_plasma_frequency_eV": 1.34, "highest_plasma_frequency_eV": 2.18, "resistivity_times_mean_free_path_along_best_axis_1e-16_ohm_m2": 25.9, "resistivity_times_mean_free_path_along_worst_axis_1e-16_ohm_m2": 56.2}, "structure": {"cell": {"a": 5.555, "b": 3.455, "c": 6.123, "beta": 89.66}, "sites": [["Fe", "1a", 0, 0, 0], ["Fe", "1a", 0.499, 0, 0.9091], ["Fe", "1b", -0.0108, 0.5, 0.4052], ["Rh", "1b", 0.4928, 0.5, 0.4974], ["As", "1a", 0.1932, 0, 0.6287], ["As", "1a", 0.7079, 0, 0.2797], ["As", "1b", 0.2846, 0.5, 0.1239], ["As", "1b", 0.792, 0.5, 0.7866]], "relaxed_in": "r²SCAN", "starting_structure": "a calculated one, made by putting other elements into a structure from the Materials Project or the Crystallography Open Database and relaxing it with the learned potential PET-OMat"}, "ground_state": {"method": "r²SCAN", "program": "dft", "energy_above_hull_meV_per_atom": 87, "magnetic_order": "antiferromagnetic"}, "notes_on_the_results": {"notes": ["The plasma frequency is 2.18 eV along b, 1.82 at 4° from the normal to the bc plane and 1.34 at 4° from c, with a root mean square of 1.81. On their own k-mesh, these sums have 0.38 states per eV and atom at the Fermi level.", "The resistivity times λ is 25.9 × 10⁻¹⁶ Ω m² along b, 39.9 at 5° from the normal to the bc plane and 56.2 at 5° from c, with a harmonic mean of 36.8."]}, "run_times": {"this_property": ["r²SCAN single point with band energies, 6 runs (16 atoms, 360 k-points, spin-polarised): from 56 s (bands at 90 k-points) to 2.2 min (bands at 320 k-points) on 16 vCPUs (AMD EPYC), summing to 10 min.", "BoltzTraP2, band interpolation and Boltzmann transport, 3 runs (16 atoms, 18 bands): from 5 s (90 irreducible k-points) to 7 s (641 irreducible k-points) on 4 vCPUs (AMD EPYC), summing to 18 s.", "Together these used 2.8 vCPU-hours."]}}